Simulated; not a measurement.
{"formula": "SrMgPt2Ga", "space_group": "I-4m2", "property": "orbital make-up of the electronic states", "method": {"name": "r²SCAN, with Löwdin's projections of the states", "program": "our DFT code", "known_error": "In our tests on 61 crystals, our DFT code and VASP agreed within 0.05 eV on a centre and 1 point on a share nine times in ten, but another choice of orbitals often changes a share by 10 to 60% of itself, and typically moves a centre by 0.1 eV, or by 0.3 for an early metal's d and 0.7 for a metal's p."}, "notes": ["Our DFT code projects the states on free atoms' orbitals, made orthogonal by Löwdin's method, and our own script averages over energy, so counts and shares are approximate.", "A shell's centre is the mean energy of the middle 80% of its filled states, over all its element's atoms, and its marks are the means around their 10% and 90% points. Its count includes its share of the bonds, so a formally empty shell has one too.", "Energies are from the Fermi level, and states are counted down to −12 eV, or −17 for Ga 4s and Ga 4p. A shell may have gaps between its marks, so its centre is a mean and needn't be a level. Weight in a distant band can pull a mark far out, and the centre too.", "Densities of states are of both spins, and are converged to about 5%, except beside narrow peaks and in dips. Those at the Fermi level are averaged over about 0.1 eV, so beside a steep edge they take in its tail.", "The rest of the states lies in shells that aren't named, such as most elements' outer s, or in no orbital, as between the atoms. Most metals' empty p shells aren't projected on, so their neighbours' counts and shares take in part of that weight.", "The empty d shell of Sr is projected on for the shares, and not for the counts.", "The d shell of Sr is wide enough to take in part of the neighbours' states, so its weight at the Fermi level can be too high.", "These states are calculated without spin–orbit coupling, which would split Pt 5d."], "structure": {"cell": {"a": 4.22, "c": 11.545}, "sites": [["Sr", "2a", 0, 0, 0], ["Mg", "2c", 0, 0.5, 0.25], ["Pt", "4e", 0, 0, 0.3833], ["Ga", "2d", 0, 0.5, 0.75]], "relaxed_in": "r²SCAN", "starting_structure": "a calculated one from the Alexandria database"}, "values": {"filled_shells": {"Pt 5d": {"electrons_per_atom": 9.3, "centre_eV": -3.32, "lower_mark_eV": -4.5, "upper_mark_eV": -2.1}, "Ga 4s": {"electrons_per_atom": 1.5, "centre_eV": -6.59, "lower_mark_eV": -8.4, "upper_mark_eV": -1.3}, "Ga 4p": {"electrons_per_atom": 2.5, "centre_eV": -3.4, "lower_mark_eV": -5.6, "upper_mark_eV": -0.4}}, "states_at_the_fermi_level_per_eV_per_atom": 0.4, "mean_states_per_eV_per_atom_in_ranges_from_the_fermi_level": {"−1.5 to 0 eV": 0.33, "−0.3 to 0 eV": 0.42, "0 to 0.3 eV": 0.4, "0 to 1.5 eV": 0.46}, "shares_at_the_fermi_level_percent": {"Ga 4p": 29, "Pt 5d": 23, "Sr 4d": 18, "Ga 4s": 4, "the rest": 26}, "states_at_the_fermi_level_per_eV_per_atom_of_its_element": {"Sr 4d": 0.36, "Pt 5d": 0.23, "Ga 4s": 0.079, "Ga 4p": 0.58}}, "ground_state": {"method": "r²SCAN", "program": "our DFT code", "energy_above_hull_meV_per_atom": 20, "magnetic_order": "none"}, "notes_on_the_results": {"notes": ["Within 1.5 eV of the Fermi level the density of states, per eV and atom and averaged over about 0.1 eV, is highest (0.52) at +1.45 eV. Within 1.5 eV of the Fermi level it is lowest (0.25) at −0.85 eV."]}, "run_times": {"this_property": ["Our DFT code, r²SCAN single point with density of states, 2 runs (5 atoms, 9×9×9 k-mesh, 17×17×17 k-mesh for the density of states): 14 to 21 s each on 16 vCPUs (AMD EPYC).", "Of these, the runs added for the analysis of the shells (methods run: r²SCAN) used 5.6 vCPU-minutes.", "Of these, the runs added for the analysis of the Fermi level (methods run: r²SCAN) used 3.7 vCPU-minutes.", "A calculation may also rest on runs that weren't added for it."]}}